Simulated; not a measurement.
{"series": "The resistivity of foreign atoms on the Al site of PdAl", "what_changes": "the foreign element", "about": "These values are gathered from the members' own records, and the series may have further members that aren't given here. A pair of members is compared in the methods that have both. The methods disagree on it if two put it in opposite orders, each by more than any stated margin, and it's otherwise too close to tell if one is within that margin. Signs are counted likewise. A percentage is null where the mean size is within the margin. Agreement between methods doesn't show that they're right.", "quantities": [{"quantity": "the added resistivity in the dilute limit, in µΩ·cm per at.%, as a mean over directions", "methods_and_checks": ["The cold residual resistivity of a lone relaxed defect, by plane-wave PAW DFT, with no spin–orbit coupling. This method passed its lab check on elemental metals. The main method differed from the measured residual resistivities of 67 solutes and vacancies, in 12 elemental metals, by 30% on average, where our limit for passing is 35%. The 6 vacancies were off by a factor of 1.6 on average (5 too high), and the 12 solutes in cobalt by a factor of 1.6 on average (11 too low). The worst was a magnetic solute, too low by a factor of 4.9 in r²SCAN, but within a quarter in three other functionals. The main method differed from 6 less certain values, among them Ru's only two, by a factor of 2.3 on average. We found no measurement for Rh, Ir or a compound."], "members": [{"member": "C bound to a vacancy on the Al site", "r²SCAN": 34.8, "PBEsol": 34.6, "RPBE": 32.2, "LAK": 33.8}, {"member": "N bound to a vacancy on the Al site", "r²SCAN": 54.8, "PBEsol": 56.7, "RPBE": 51.3, "LAK": 51.5}, {"member": "O bound to a vacancy on the Al site", "note": "In r²SCAN it's only metastable, since the same atoms are 0.42 eV lower as a pair: O at a vacancy of Pd, near Pd on the Al site.", "r²SCAN": 67.3, "PBEsol": 71.3, "RPBE": 62.6, "LAK": 61.7}, {"member": "Cl", "r²SCAN": 49.1, "PBEsol": 52.3, "RPBE": 46.3, "LAK": 44.7}], "agreement": {"margin": 0.1, "all methods": {"on_each_member's_sign": {"agree": 4, "disagree": 0}, "on_each_pair's_order": {"agree": 6, "disagree": 0}}, "PBEsol against r²SCAN": {"on_each_member's_sign": {"agree": 4, "disagree": 0}, "on_each_pair's_order": {"agree": 6, "disagree": 0}, "mean_difference": 2.23, "mean_absolute_difference_as_percent_of_the_mean_size": 4.5, "mean_absolute_difference_in_changes_between_members_as_percent_of_their_mean_size": 13.5}, "RPBE against r²SCAN": {"on_each_member's_sign": {"agree": 4, "disagree": 0}, "on_each_pair's_order": {"agree": 6, "disagree": 0}, "mean_difference": -3.4, "mean_absolute_difference_as_percent_of_the_mean_size": 6.6, "mean_absolute_difference_in_changes_between_members_as_percent_of_their_mean_size": 6.8}, "LAK against r²SCAN": {"on_each_member's_sign": {"agree": 4, "disagree": 0}, "on_each_pair's_order": {"agree": 6, "disagree": 0}, "mean_difference": -3.57, "mean_absolute_difference_as_percent_of_the_mean_size": 6.9, "mean_absolute_difference_in_changes_between_members_as_percent_of_their_mean_size": 14.4}}}]}